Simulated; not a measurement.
{"formula": "ZnIn2VO6", "space_group": "P1", "property": "electric field gradients and quadrupole couplings", "method": {"name": "r²SCAN+U (U = 1 eV on V)", "program": "dft", "known_error": "In our tests on 74 crystals, none a known magnet or with a U, 83 quadrupole couplings lay typically 10% from the measured ones, but small ones can be far off, and in four salts with nearly degenerate d orbitals Fe's Mössbauer splittings were mostly 1.6 to 3 times too large."}, "notes": ["The gradients are for atoms at rest. Vzz is the tensor's principal value of largest size. A coupling is the size of eQVzz/h, for the isotope's tabulated quadrupole moment Q (Stone, IAEA, INDC(NDS)-0833, 2021). A site's number counts its element's sites in the structure's order.", "Spin–orbit coupling is left out, which can move the gradients at and beside In. In our tests it moved some heavy elements' by next to nothing, and Bi's in Bi₂Se₃ by over half.", "The gradients are those of the magnetic state, whose order, uneven filling of the orbitals or slight distortion can give a site a gradient or an asymmetry that the structure's symmetry forbids. Where it makes a site's atoms differ, the largest is given. An NQR line leaves out the hyperfine field of that order, which would split it.", "The remaining notes are on the crystal's structure and ground state.", "r²SCAN+U can choose the wrong magnetic order, or give one to a crystal that really has none.", "A U can give moments to a compound with one d electron that really has none, as it does the metal SrVO₃, and VO₂, whose ions really pair."], "caution": "Some of these results are doubtful; see the notes after them.", "values": {"sites": {"Zn": {"Vzz_1e21_V_per_m2": 6.65, "asymmetry": 0.03, "isotope": "67Zn", "quadrupole_coupling_size_MHz": 19.6, "highest_NQR_line_MHz": 5.88}, "In1": {"Vzz_1e21_V_per_m2": 9.21, "asymmetry": 0.55, "Vzz_axis": "at 80° to its shortest bond (to O)", "isotope": "115In", "quadrupole_coupling_size_MHz": 172, "highest_NQR_line_MHz": 27.9}, "In2": {"Vzz_1e21_V_per_m2": -8.76, "asymmetry": 0.69, "Vzz_axis": "towards a neighbouring O", "isotope": "115In", "quadrupole_coupling_size_MHz": 164, "highest_NQR_line_MHz": 26.2}, "V": {"Vzz_1e21_V_per_m2": 6.88, "asymmetry": 0.25, "isotope": "51V", "quadrupole_coupling_size_MHz": 8.65, "highest_NQR_line_MHz": 1.84}, "O1": {"Vzz_1e21_V_per_m2": 3.83, "asymmetry": 0.92, "isotope": "17O", "quadrupole_coupling_size_MHz": 2.37, "highest_NQR_line_MHz": 0.635}, "O2": {"Vzz_1e21_V_per_m2": -3.46, "asymmetry": 0.58, "isotope": "17O", "quadrupole_coupling_size_MHz": 2.14, "highest_NQR_line_MHz": 0.607}, "O3": {"Vzz_1e21_V_per_m2": -3.92, "asymmetry": 0.69, "isotope": "17O", "quadrupole_coupling_size_MHz": 2.43, "highest_NQR_line_MHz": 0.677}, "O4": {"Vzz_1e21_V_per_m2": -3.91, "asymmetry": 0.45, "isotope": "17O", "quadrupole_coupling_size_MHz": 2.42, "highest_NQR_line_MHz": 0.7}, "O5": {"Vzz_1e21_V_per_m2": 3.03, "asymmetry": 0.4, "isotope": "17O", "quadrupole_coupling_size_MHz": 1.88, "highest_NQR_line_MHz": 0.547}, "O6": {"Vzz_1e21_V_per_m2": -4.58, "asymmetry": 0.19, "isotope": "17O", "quadrupole_coupling_size_MHz": 2.83, "highest_NQR_line_MHz": 0.844}}}, "structure": {"cell": {"a": 5.214, "b": 5.319, "c": 5.572, "alpha": 117.06, "beta": 91.66, "gamma": 118.38}, "sites": [["Zn", "1a", 0, 0, 0], ["In", "1a", 0.2211, 0.4751, 0.6859], ["In", "1a", 0.7086, 0.4615, 0.1906], ["V", "1a", 0.51, 0.0433, 0.5572], ["O", "1a", 0.1424, 0.6129, 0.3916], ["O", "1a", 0.3074, 0.2309, 0.8511], ["O", "1a", 0.3768, 0.2051, 0.3535], ["O", "1a", 0.6232, 0.9632, 0.8582], ["O", "1a", 0.7528, 0.9523, 0.3745], ["O", "1a", 0.8749, 0.5299, 0.8453]], "relaxed_in": "r²SCAN+U (U = 1 eV on V)", "starting_structure": "a calculated one from the Alexandria database"}, "ground_state": {"method": "r²SCAN+U", "program": "dft", "energy_above_hull_meV_per_atom": 57, "magnetic_order": "ferromagnetic"}, "notes_on_the_results": {"notes": ["By Löwdin's projections, In1's p orbital along the axis of Vzz holds 0.39 electrons, and the two across it 0.41 each on average; In2's p orbital along the axis of Vzz holds 0.42 electrons, and the two across it 0.40 each on average. These counts move charge from anions to cations, so they compare only between sites with like neighbours, and to about 0.03 electron. In our tests an imbalance of under 0.2 electron followed the gradient poorly.", "Where the asymmetry is near 1, Vzz's sign and axis say little.", "The remaining notes are on the crystal's structure and ground state.", "The electrons with a U may settle in several states, and this is the lowest that a search found in this cell."]}, "run_times": {"this_property": ["r²SCAN+U single point with electric field gradients (10 atoms, 384 k-points, spin-polarised): 44 s on 16 vCPUs (AMD EPYC).", "r²SCAN+U single point (10 atoms, 384 k-points, spin-polarised): 37 s on 16 vCPUs (AMD EPYC).", "Together these used 22 vCPU-minutes."]}}